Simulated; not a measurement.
{"formula": "Ca2FeSbO6", "space_group": "P2_1/c", "property": "electronic permittivity and Born charges", "method": {"name": "HSE06 perturbation theory, with the ions held, on the structure from r²SCAN+U (U = 2.5 eV on Fe), in its magnetic order and averaged over that order's domains", "program": "dft", "known_error": "In our tests of HSE06 on 15 magnetic insulators, beside four in which it gave no value or didn't finish, the electronic permittivity was typically 6% from the measured one, and no crystal's mean error was much over 10%, except in two compounds of Eu, whose values were 20 and 51% too high."}, "notes": ["The indices and the reflectance, at normal incidence, hold well below the gap and above the vibrations, and the polarisability is by Clausius and Mossotti's relation. A single permittivity is a mean over directions, and the single index and the reflectance follow from the mean electronic permittivity. The principal indices are listed lowest first, and the birefringence is their spread.", "Tensors have x along a and y in the plane of a and b, and a Born tensor is that of the atom at its site's listed position, with a row for each direction of the field. An element's sites are numbered in the structure's order.", "The structure's stability wasn't tested in HSE06.", "The values leave out spin–orbit coupling.", "The remaining notes are on the crystal's structure and ground state.", "In our tests on oxides, the gap in r²SCAN with a U missed measured ones by 0.5 eV on average, and was about as often too wide as too narrow.", "r²SCAN+U can choose the wrong magnetic order, or give one to a crystal that really has none."], "caution": "Some of these results are doubtful; see the notes after them.", "structure": {"cell": {"a": 5.429, "b": 5.559, "c": 9.442, "beta": 124.93}, "sites": [["Ca", "4e", 0.2373, 0.0496, 0.7494], ["Fe", "2a", 0, 0, 0], ["Sb", "2d", 0.5, 0, 0.5], ["O", "4e", 0.1593, 0.2024, 0.4534], ["O", "4e", 0.2522, 0.7082, 0.4518], ["O", "4e", 0.3433, 0.0284, 0.2525]], "relaxed_in": "r²SCAN+U (U = 2.5 eV on Fe)", "starting_structure": "a calculated one from the Materials Project"}, "values": {"electronic_permittivity": 4.21, "refractive_index": 2.05, "principal_refractive_indices": [2.044, 2.051, 2.062], "birefringence": 0.017, "reflectance_below_the_gap": 0.119, "electronic_polarisability_Å3_per_formula_unit": 14.4, "electronic_permittivity_tensor": [[4.21, 0, 0], [0, 4.25, 0], [0, 0, 4.18]], "born_charges_e": [{"site": "Ca", "mean": 2.42, "tensor": [[2.45, 0.11, 0], [0.17, 2.42, -0.01], [0.01, -0.02, 2.39]]}, {"site": "Fe", "mean": 4.14, "tensor": [[4.1, 0.3, -0.43], [-0.24, 4.19, 0.06], [0.36, 0.15, 4.13]]}, {"site": "Sb", "mean": 5.22, "tensor": [[5.16, 0.38, 0.57], [-0.33, 5.27, -0.02], [-0.46, -0.16, 5.21]]}, {"site": "O1", "mean": -2.37, "tensor": [[-2.54, 0.74, 0.01], [0.79, -2.72, -0.1], [0.05, -0.08, -1.84]]}, {"site": "O2", "mean": -2.36, "tensor": [[-2.59, -0.77, -0.03], [-0.77, -2.67, -0.06], [0.03, -0.06, -1.83]]}, {"site": "O3", "mean": -2.37, "tensor": [[-1.95, 0.03, -0.06], [0.15, -1.76, -0.01], [-0.03, -0.01, -3.39]]}]}, "ground_state": {"method": "r²SCAN+U", "program": "dft", "energy_above_hull_meV_per_atom": 0, "magnetic_order": "antiferromagnetic"}, "notes_on_the_results": {"notes": ["The field's k-mesh was a little too coarse. So HSE06's response is corrected by half of the change that PBEsol+U shows from that mesh to a converged one, since HSE06's electronic permittivity changed by about that share in our tests. Uncorrected, the mean electronic permittivity is 4.18."]}, "run_times": {"this_property": ["HSE06 single point (40 atoms, 12 k-points, spin-polarised): 70 s on 16 vCPUs (AMD EPYC).", "HSE06 DFPT permittivity and Born charges with their ground state (40 atoms, 12 k-points, spin-polarised): 41 min on 32 vCPUs (AMD EPYC).", "PBEsol+U single point, 2 runs (40 atoms, spin-polarised): 13 s (24 k-points) and 49 s (96 k-points) on 16 vCPUs (AMD EPYC).", "PBEsol+U single point with band energies, 2 runs (40 atoms, 96 k-points, spin-polarised): 79 s (bands at 68 k-points) and 2.1 min (bands at 7 k-points) on 16 vCPUs.", "PBEsol+U DFPT permittivity and Born charges with their ground state, 2 runs (40 atoms, spin-polarised): 5.8 min (12 k-points) and 11 min (32 k-points, 32-point k-mesh for the field's response in a reduced basis) on 16 vCPUs (AMD EPYC).", "Together these used 28 vCPU-hours."]}}